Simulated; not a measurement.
{"formula": "LaSc2Mg9", "space_group": "R-3m", "property": "orbital make-up of the electronic states", "method": {"name": "r²SCAN, with Löwdin's projections of the states", "program": "our DFT code", "known_error": "In our tests on 61 crystals, our DFT code and VASP agreed within 0.05 eV on a centre and 1 point on a share nine times in ten, but another choice of orbitals often changes a share by 10 to 60% of itself, and typically moves a centre by 0.1 eV, or by 0.3 for an early metal's d and 0.7 for a metal's p."}, "notes": ["Our DFT code projects the states on free atoms' orbitals, made orthogonal by Löwdin's method, and our own script averages over energy, so counts and shares are approximate.", "A shell's centre is the mean energy of the middle 80% of its filled states, over all its element's atoms, and its marks are the means around their 10% and 90% points. Its count includes its share of the bonds, so a formally empty shell has one too.", "Energies are from the Fermi level, and states are counted down to −12 eV, or −17 for La 5d and Sc 3d. A shell may have gaps between its marks, so its centre is a mean and needn't be a level. Weight in a distant band can pull a mark far out, and the centre too.", "Densities of states are of both spins, and are converged to about 5%, except beside narrow peaks and in dips. Those at the Fermi level are averaged over about 0.1 eV, so beside a steep edge they take in its tail.", "The rest of the states lies in shells that aren't named, such as most elements' outer s, or in no orbital, as between the atoms. Most metals' empty p shells aren't projected on, so their neighbours' counts and shares take in part of that weight.", "The d shells of La and Sc are wide enough to take in part of the neighbours' states, so their weight in the filled states and at the Fermi level can be too high.", "The f shell of La is empty in the free atom, so its count is mixed in from other states, and its weight in the filled states and at the Fermi level depends much on the projection."], "caution": "The crystal's structure or ground state is in some doubt; see the notes after the results.", "values": {"filled_shells": {"La 5d": {"electrons_per_atom": 3.0, "centre_eV": -1.3, "lower_mark_eV": -3.5, "upper_mark_eV": -0.2}, "La 4f": {"electrons_per_atom": 0.1, "centre_eV": -0.79, "lower_mark_eV": -2.3, "upper_mark_eV": -0.1}, "Sc 3d": {"electrons_per_atom": 1.9, "centre_eV": -0.78, "lower_mark_eV": -2.5, "upper_mark_eV": -0.1}}, "states_at_the_fermi_level_per_eV_per_atom": 0.81, "mean_states_per_eV_per_atom_in_ranges_from_the_fermi_level": {"−1.5 to 0 eV": 0.64, "−0.3 to 0 eV": 0.8, "0 to 0.3 eV": 0.79, "0 to 1.5 eV": 0.8}, "shares_at_the_fermi_level_percent": {"Sc 3d": 47, "La 5d": 14, "La 4f": 1, "the rest": 38}, "states_at_the_fermi_level_per_eV_per_atom_of_its_element": {"La 5d": 1.37, "La 4f": 0.12, "Sc 3d": 2.27}}, "structure": {"cell": {"a": 5.956, "c": 29.003}, "sites": [["La", "3a", 0, 0, 0], ["Sc", "6c", 0, 0, 0.1461], ["Mg", "3b", 0, 0, 0.5], ["Mg", "6c", 0, 0, 0.3342], ["Mg", "18h", 0.1635, 0.8365, 0.2465]], "relaxed_in": "r²SCAN", "starting_structure": "a calculated one from the Alexandria database"}, "ground_state": {"method": "r²SCAN", "program": "our DFT code", "energy_above_hull_meV_per_atom": 50, "magnetic_order": "antiferromagnetic", "kind_of_order_is_decided_in_this_method": false}, "notes_on_the_results": {"notes": ["Within 1.5 eV of the Fermi level the density of states, per eV and atom and averaged over about 0.1 eV, is highest (1.59) at the upper end of that range. Within 1.5 eV of the Fermi level it is lowest (0.39) at the lower end of that range.", "The remaining notes are on the crystal's structure and ground state.", "The magnetic order is undecided, since the lowest states are too close to rank with confidence. DFT often gives a metal weak moments that the real one lacks, so this one's may not be real."]}, "run_times": {"this_property": ["Our DFT code, r²SCAN single point with density of states (24 atoms, 7×7×7 k-mesh, 13×13×13 k-mesh for the density of states, spin-polarised): 4.0 min on 16 vCPUs (AMD EPYC)."]}}